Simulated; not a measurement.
{"formula": "Ca3SbP", "space_group": "C2/m", "property": "band gap", "method": {"name": "HSE06, without phonons or spin–orbit coupling, but for the values that name the coupling", "program": "dft", "known_error": "In our tests on 150 semiconductors to which it gave 1 to 4 eV, HSE06 missed the measured gap by 0.3 eV on average, and was up to about 1 eV too narrow in ionic ones."}, "notes": ["HSE06's band edges were sought on its k-mesh, at points where the ground state's bands lie at or near their edges, and where its own levels pointed to a narrower gap. So a place that symmetry doesn't fix is usually taken from those bands, and is only rough.", "The change that spin–orbit coupling makes to the gap is from HSE06 made self-consistent with it.", "Coordinates of k are in the reciprocal axes of the conventional cell."], "caution": "The crystal's structure or ground state is in some doubt; see the notes after the results.", "values": {"band_gap_eV": 1.31, "gap_type": "indirect, but nearly direct", "valence_top_at": "near k = (0.06, 0, −0.13)", "conduction_bottom_at": "Γ", "least_direct_gap_eV": 1.33, "least_direct_gap_at": "Γ", "band_gap_with_spin_orbit_eV": 1.29, "gap_type_with_spin_orbit": "direct, or nearly so", "least_direct_gap_with_spin_orbit_eV": 1.29}, "structure": {"cell": {"a": 8.537, "b": 14.49, "c": 5.125, "beta": 106.05}, "sites": [["Ca", "4g", 0, 0.1284, 0], ["Ca", "8j", 0.1695, 0.3708, 0.3559], ["Sb", "4i", 0.3042, 0, 0.1389], ["P", "4h", 0, 0.2153, 0.5]], "relaxed_in": "r²SCAN+rVV10", "starting_structure": "a calculated one from the Alexandria database"}, "ground_state": {"method": "r²SCAN+rVV10", "program": "dft", "energy_above_hull_meV_per_atom": 57, "band_gap_eV": 1.11, "band_gap_with_spin_orbit_eV": 1.09, "magnetic_order": "none"}, "notes_on_the_results": {"notes": ["At their nearest, the two edges' k-points lie 0.16 Å⁻¹ apart.", "The remaining notes are on the crystal's structure and ground state.", "The crystal lies 57 meV per atom above another structure of this formula, one from Alexandria in space group Pnma."]}, "run_times": {"this_property": ["HSE06 single point with band energies, 2 runs (10 atoms): 9 s (16 k-points, bands at 1 k-point) and 31 s (60 k-points, bands at 4 k-points) on 16 vCPUs.", "HSE06+SOC single point with band energies (10 atoms, 16 k-points, bands at 1 k-point): 70 s on 16 vCPUs (Intel Xeon).", "Together these used 29 vCPU-minutes."]}}